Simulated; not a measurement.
{"formula": "SrCaCu2O4", "space_group": "I4/mmm", "property": "band gap", "method": {"name": "HSE06, without phonons or spin–orbit coupling", "program": "dft", "known_error": "In our tests on nine magnetic oxides of copper, HSE06's gap was always wider than the measured one, by 1.4 eV on average."}, "notes": ["Coordinates of k are in the reciprocal axes of the conventional cell.", "The remaining notes are on the crystal's structure and ground state.", "r²SCAN can choose the wrong magnetic order, or give one to a crystal that really has none."], "structure": {"cell": {"a": 5.484, "c": 6.623}, "sites": [["Sr", "2a", 0, 0, 0], ["Ca", "2b", 0, 0, 0.5], ["Cu", "4d", 0, 0.5, 0.25], ["O", "8f", 0.25, 0.25, 0.25]], "relaxed_in": "r²SCAN", "starting_structure": "a calculated one from the Alexandria database"}, "values": {"band_gap_eV": 2.27, "gap_type": "indirect", "valence_top_at": "zone-boundary point k = (0.5, 0, 0.5)", "conduction_bottom_at": "zone-boundary point k = (0.5, 0.5, 0.5)", "least_direct_gap_eV": 2.89, "least_direct_gap_at": "Γ", "sizes_of_the_largest_moments_within_atomic_spheres_μB": {"Cu": 0.64}}, "ground_state": {"method": "r²SCAN", "program": "dft", "energy_above_hull_meV_per_atom": 26, "band_gap_eV": 0.16, "magnetic_order": "antiferromagnetic"}, "run_times": {"this_property": ["HSE06 single point with band energies, 2 runs (8 atoms, 4×4×4 k-mesh, bands at 3 k-points, spin-polarised): 29 to 32 s each on 16 vCPUs (AMD EPYC)."]}}